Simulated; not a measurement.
{"material": "amorphous SiO₂/largely crystalline HfO₂ with an oxide layer of 75% V and 25% Lu", "family": "dipole layers between amorphous silica and largely crystalline hafnia", "design": {"dopant": "Lu", "codopant": "V", "share": 75}, "added_cations_1e14_per_cm2": {"Lu": 1.81, "V": 5.44}, "method": "Learned potentials made this structure. NEP89 quenched the two films, and PET-MAD relaxed them, and then, with every mass set to 25 u, melted the middle of the stack at 5000 K, held it at 3200 K for 4.5 ps, cooled it to 1400 K in 9 ps and then to 100 K, and relaxed it. r²SCAN at 500 eV (PAW, Γ point, dipole correction) then relaxed it for up to 12 steps, towards 0.12 eV/Å. Atoms tagged 0 stayed where the potentials put them, and those tagged 2 moved as one body. The undoped stacks' and crystalline oxides' values were calculated beforehand in the DFT code, with the same PAW files. A threshold shift is the vacuum step of a blank, which is the same stack with a layer of HfO₂, less this stack's.", "check_against_measurements": "This method missed its check: for six elements, differences between mean shifts were 0.32 V off, where 0.25 was allowed and predicting no change gives 0.44. That supports a large change's direction, and not its size. The other quantities are unchecked. No measured shift was compared for Lu. No measured shift was compared for V.", "limits": "There is no silicon channel, gate metal or fixed charge, and the layer was put at the interface by hand. The potentials have no explicit long-range electrostatics. PET-MAD's energies favour large dipoles more than r²SCAN's do, so it probably exaggerates differences between layers. The slab's free faces can set its gap. The melt's height is fixed by an assumed volume for each oxide, which the added thickness mostly repeats.", "note": "This is one small glass. Its step scatters from glass to glass by 0.6 to 1.2 V, depending on the layer, so only the mean of many is a prediction. A state's shares are as the DFT code divides it among the atoms, and another division would give other shares.", "zero_of_the_shifts": "The blank only adds HfO₂ to HfO₂, which should shift nothing, yet its vacuum step lies 0.26 ± 0.05 V from that of the stack with no layer, for an unknown cause. So the zero of these shifts is unsure by about that much, and those from the blank were mostly more negative than the measured ones. This layer's mean shift is negative from the blank and positive from the stack with no layer, so the calculation doesn't show which way it moves a threshold.", "threshold_shift_of_all_cells_V": {"mean": -0.112, "standard_error": 0.066, "cells": 127, "mean_from_the_stack_with_no_layer": 0.15}, "r2SCAN": {"vacuum_step_hafnia_less_silica_eV": -1.724, "slab_gap_eV": 1.613, "highest_filled_state_shares": {"O": 0.89, "Si": 0.02, "Hf": 0.0, "V": 0.0, "Lu": 0.08}, "lowest_empty_state_shares": {"O": 0.27, "Si": 0.0, "Hf": 0.02, "V": 0.7, "Lu": 0.0}, "threshold_shift_V": -0.22, "largest_force_left_eV_per_angstrom": 0.04, "dopants": {"Lu": {"effective_coordination_number": 4.99, "oxygen_bond_angstrom": 2.197, "share_of_its_oxygens_on_Si": 0.2, "share_of_its_oxygens_on_Hf": 0.6}, "V": {"effective_coordination_number": 4.26, "oxygen_bond_angstrom": 1.752, "share_of_its_oxygens_on_Si": 0.24, "share_of_its_oxygens_on_Hf": 0.6}}, "Si_O_Si_bridges": 44, "oxygens_on_one_Si": 8, "O_O_bonds": 0}, "structure_from_the_learned_potentials": {"cell_angstrom": [10.5, 10.5, 30.0], "elements": "O O O O O Si Si O Si Si Si Si O O O O O O Si O O O Si O Si Si O Si Si O O O O O O Si O O O O Si O O O O Si Si Si O O O Si Si Si O O O O O O O Si O O O Si O O Si Si O O Hf Hf O Hf Hf O Hf O O O O O Hf O O O O Hf O O Hf Hf Hf Hf Hf O Hf O O Hf Hf O O O O O O O O Hf O O Hf O Hf O O O O O Hf O O Hf O O O O O Hf O O O O Hf O Hf O O O Hf O O O V V O Lu O O O O O O O O O Lu V V O V O O O O O V", "tags": "11100010101011010011110001001100010111001110101101010011110111000111000021212112221112111112212111112221211122222222222121111112212221112112122211111111111111111111111111", "positions_angstrom": [[7.625, 0.782, 9.929], [1.321, 7.9, 9.836], [6.697, 1.768, 12.155], [3.056, 2.138, 5.417], [9.836, 2.84, 7.71], [6.588, 8.017, 8.666], [9.148, 7.969, 11.633], [6.633, 6.939, 7.462], [2.841, 8.261, 9.469], [5.746, 5.693, 6.974], [4.612, 5.051, 13.25], [9.728, 3.36, 6.155], [9.188, 9.273, 10.618], [7.659, 10.02, 13.151], [7.892, 8.933, 8.512], [2.175, 2.811, 11.246], [4.562, 0.267, 6.584], [6.863, 2.815, 7.65], [6.156, 7.169, 11.801], [3.143, 4.481, 12.867], [8.592, 3.057, 11.054], [6.209, 7.476, 10.169], [1.737, 2.535, 6.25], [1.404, 1.349, 7.327], [3.181, 6.99, 6.83], [0.731, 6.406, 10.063], [0.522, 5.616, 8.659], [4.098, 9.515, 7.451], [9.623, 3.022, 12.363], [2.288, 0.218, 11.625], [2.936, 9.624, 8.602], [5.341, 8.984, 8.34], [10.031, 4.957, 6.28], [0.006, 1.638, 12.263], [1.696, 6.51, 6.428], [1.294, 1.447, 11.258], [3.665, 8.572, 10.83], [3.051, 8.826, 13.32], [3.284, 7.019, 8.464], [5.412, 4.876, 8.336], [6.344, 0.439, 12.975], [0.632, 1.393, 9.788], [5.423, 5.706, 11.99], [1.871, 3.975, 7.019], [5.28, 7.819, 15.995], [6.883, 3.196, 6.055], [8.945, 9.446, 14.099], [1.855, 4.256, 11.901], [3.531, 8.483, 6.328], [2.536, 4.897, 17.122], [0.426, 2.668, 5.295], [3.504, 9.689, 12.012], [5.512, 3.273, 8.45], [0.095, 1.511, 8.282], [9.894, 6.705, 10.91], [7.739, 7.289, 12.092], [1.81, 5.517, 10.893], [9.773, 8.515, 13.017], [6.562, 4.777, 5.925], [4.932, 10.438, 12.305], [0.306, 4.16, 12.462], [8.596, 10.111, 9.351], [9.449, 0.382, 8.184], [4.343, 6.039, 6.25], [8.344, 2.953, 5.447], [7.245, 2.155, 10.701], [5.954, 2.858, 9.962], [5.417, 7.962, 13.059], [0.892, 5.282, 7.12], [4.426, 1.811, 6.208], [4.299, 2.592, 7.631], [5.72, 2.302, 5.36], [7.342, 1.79, 24.275], [0.395, 2.604, 20.675], [2.089, 0.646, 24.695], [0.498, 7.977, 20.372], [3.841, 1.797, 24.275], [5.581, 9.431, 21.088], [3.85, 6.316, 16.731], [2.086, 5.9, 24.703], [0.338, 3.05, 22.696], [9.089, 8.34, 24.644], [5.543, 6.809, 20.709], [1.826, 0.929, 17.449], [3.959, 2.749, 20.628], [5.593, 0.646, 24.698], [0.156, 0.864, 19.466], [4.306, 6.063, 14.483], [2.18, 1.599, 20.742], [7.243, 2.789, 20.595], [9.032, 1.77, 20.957], [0.336, 5.575, 22.888], [3.836, 7.05, 24.272], [2.212, 0.062, 19.309], [9.089, 9.708, 23.166], [2.852, 2.724, 17.384], [7.093, 7.937, 20.657], [3.617, 3.815, 18.989], [9.11, 5.438, 19.187], [5.617, 4.02, 21.088], [9.086, 5.898, 24.705], [0.338, 1.793, 24.276], [5.59, 9.711, 23.17], [3.928, 1.384, 18.852], [5.588, 5.902, 24.702], [2.025, 9.373, 21.047], [9.057, 9.538, 20.89], [2.017, 4.16, 21.021], [7.341, 0.325, 22.877], [5.588, 3.088, 24.65], [9.089, 3.085, 24.658], [2.088, 9.714, 23.166], [2.085, 8.341, 24.638], [0.338, 8.301, 22.685], [7.339, 7.047, 24.275], [0.338, 0.328, 22.88], [9.088, 4.457, 23.183], [7.348, 3.048, 22.696], [5.585, 8.342, 24.644], [7.384, 3.968, 18.8], [3.839, 8.302, 22.686], [0.754, 3.477, 18.771], [2.232, 5.325, 19.291], [2.162, 6.837, 20.755], [5.929, 0.012, 17.131], [5.563, 0.08, 19.286], [0.42, 6.226, 19.037], [7.343, 8.297, 22.688], [3.838, 5.574, 22.889], [7.442, 1.1, 19.265], [3.842, 0.328, 22.882], [5.588, 4.462, 23.18], [2.09, 3.088, 24.65], [5.595, 1.544, 20.77], [9.175, 4.262, 20.836], [6.71, 8.855, 18.968], [0.337, 7.049, 24.272], [9.348, 4.606, 17.18], [3.895, 7.921, 20.546], [9.087, 0.641, 24.696], [7.666, 6.346, 17.836], [7.34, 5.574, 22.889], [2.086, 4.461, 23.179], [3.84, 3.05, 22.693], [4.124, 9.996, 15.214], [8.954, 9.848, 18.156], [10.39, 3.227, 17.174], [7.247, 3.845, 14.602], [0.948, 8.988, 18.731], [7.092, 8.381, 16.919], [8.649, 3.249, 13.671], [9.962, 10.482, 14.794], [9.507, 1.835, 17.169], [7.49, 5.351, 15.21], [8.319, 8.628, 15.339], [4.213, 2.182, 16.106], [8.925, 7.067, 20.333], [7.149, 3.138, 16.15], [5.659, 3.904, 13.827], [0.016, 10.44, 16.774], [5.068, 0.695, 15.804], [4.139, 8.032, 14.501], [3.876, 9.365, 19.135], [9.001, 0.254, 19.613], [1.128, 3.064, 16.073], [6.128, 1.036, 14.491], [5.481, 5.045, 17.07], [2.823, 7.639, 15.546], [3.623, 6.741, 18.676], [7.097, 4.736, 17.227]]}, "structure_after_r2SCAN": {"cell_angstrom": [10.5, 10.5, 30.0], "elements": "O O O O O Si Si O Si Si Si Si O O O O O O Si O O O Si O Si Si O Si Si O O O O O O Si O O O O Si O O O O Si Si Si O O O Si Si Si O O O O O O O Si O O O Si O O Si Si O O Hf Hf O Hf Hf O Hf O O O O O Hf O O O O Hf O O Hf Hf Hf Hf Hf O Hf O O Hf Hf O O O O O O O O Hf O O Hf O Hf O O O O O Hf O O Hf O O O O O Hf O O O O Hf O Hf O O O Hf O O O V V O Lu O O O O O O O O O Lu V V O V O O O O O V", "tags": "11100010101011010011110001001100010111001110101101010011110111000111000021212112221112111112212111112221211122222222222121111112212221112112122211111111111111111111111111", "positions_angstrom": [[7.602, 0.782, 9.886], [1.284, 7.938, 9.792], [6.76, 1.74, 12.127], [3.056, 2.138, 5.417], [9.836, 2.84, 7.71], [6.588, 8.017, 8.666], [9.1, 7.946, 11.598], [6.633, 6.939, 7.462], [2.819, 8.26, 9.45], [5.746, 5.693, 6.974], [4.543, 5.04, 13.166], [9.728, 3.36, 6.155], [9.146, 9.282, 10.628], [7.61, 9.937, 13.12], [7.892, 8.933, 8.512], [2.135, 2.888, 11.138], [4.562, 0.267, 6.584], [6.863, 2.815, 7.65], [6.119, 7.152, 11.768], [3.062, 4.489, 12.835], [8.594, 3.065, 10.98], [6.197, 7.478, 10.152], [1.737, 2.535, 6.25], [1.404, 1.349, 7.327], [3.181, 6.99, 6.83], [0.707, 6.444, 10.033], [0.522, 5.616, 8.659], [4.098, 9.515, 7.451], [9.608, 3.051, 12.3], [2.331, 0.298, 11.574], [2.936, 9.624, 8.602], [5.341, 8.984, 8.34], [10.031, 4.957, 6.28], [0.025, 1.694, 12.231], [1.696, 6.51, 6.428], [1.304, 1.499, 11.223], [3.649, 8.571, 10.799], [2.992, 8.846, 13.227], [3.284, 7.019, 8.464], [5.412, 4.876, 8.336], [6.341, 0.415, 12.912], [0.617, 1.374, 9.78], [5.355, 5.707, 11.918], [1.871, 3.975, 7.019], [5.174, 7.834, 15.896], [6.883, 3.196, 6.055], [8.977, 9.491, 13.991], [1.804, 4.309, 11.836], [3.531, 8.483, 6.328], [2.317, 4.848, 16.898], [0.426, 2.668, 5.295], [3.494, 9.714, 11.953], [5.512, 3.273, 8.45], [0.095, 1.511, 8.282], [9.845, 6.709, 10.844], [7.703, 7.25, 12.076], [1.805, 5.605, 10.88], [9.752, 8.455, 12.985], [6.562, 4.777, 5.925], [4.939, 10.436, 12.227], [0.255, 4.219, 12.378], [8.588, 10.115, 9.339], [9.449, 0.382, 8.184], [4.343, 6.039, 6.25], [8.344, 2.953, 5.447], [7.252, 2.155, 10.66], [5.943, 2.856, 9.962], [5.378, 7.962, 13.005], [0.892, 5.282, 7.12], [4.426, 1.811, 6.208], [4.299, 2.592, 7.631], [5.72, 2.302, 5.36], [7.029, 1.686, 24.048], [0.093, 2.525, 20.45], [1.776, 0.543, 24.468], [0.212, 7.888, 20.146], [3.528, 1.693, 24.048], [5.283, 9.318, 20.868], [3.652, 6.241, 16.555], [1.773, 5.796, 24.476], [0.026, 2.946, 22.469], [8.776, 8.236, 24.417], [5.252, 6.698, 20.519], [1.538, 0.854, 17.23], [3.659, 2.636, 20.403], [5.281, 0.542, 24.471], [-0.154, 0.793, 19.239], [4.275, 6.04, 14.408], [1.873, 1.504, 20.512], [6.944, 2.703, 20.381], [8.735, 1.669, 20.774], [0.023, 5.472, 22.661], [3.524, 6.946, 24.046], [1.919, -0.026, 19.076], [8.776, 9.604, 22.939], [2.577, 2.635, 17.141], [6.799, 7.815, 20.445], [3.292, 3.7, 18.77], [8.883, 5.348, 18.97], [5.31, 3.914, 20.849], [8.774, 5.794, 24.478], [0.025, 1.689, 24.049], [5.277, 9.607, 22.943], [3.647, 1.279, 18.633], [5.276, 5.798, 24.475], [1.708, 9.283, 20.817], [8.751, 9.446, 20.688], [1.7, 4.072, 20.791], [7.028, 0.221, 22.65], [5.275, 2.985, 24.423], [8.777, 2.981, 24.431], [1.775, 9.61, 22.939], [1.773, 8.237, 24.411], [0.025, 8.198, 22.458], [7.026, 6.943, 24.048], [0.025, 0.224, 22.653], [8.776, 4.353, 22.956], [7.035, 2.944, 22.47], [5.272, 8.239, 24.417], [7.157, 3.899, 18.592], [3.527, 8.198, 22.459], [0.405, 3.424, 18.546], [1.956, 5.247, 19.062], [1.873, 6.748, 20.536], [5.776, 0.006, 16.986], [5.266, -0.02, 19.087], [0.16, 6.172, 18.793], [7.031, 8.193, 22.461], [3.525, 5.471, 22.662], [7.152, 1.026, 19.079], [3.529, 0.224, 22.655], [5.276, 4.359, 22.953], [1.778, 2.984, 24.423], [5.297, 1.439, 20.563], [8.889, 4.168, 20.628], [6.39, 8.728, 18.763], [0.024, 6.945, 24.045], [9.076, 4.531, 16.926], [3.612, 7.819, 20.326], [8.775, 0.538, 24.469], [7.467, 6.296, 17.629], [7.028, 5.47, 22.662], [1.773, 4.357, 22.952], [3.528, 2.946, 22.466], [4.056, 9.983, 15.05], [8.63, 9.75, 18.005], [10.105, 3.141, 16.925], [7.137, 3.81, 14.433], [0.649, 8.905, 18.501], [7.028, 8.379, 16.782], [8.621, 3.266, 13.596], [9.968, 10.626, 14.525], [9.234, 1.739, 16.922], [7.31, 5.331, 15.022], [8.541, 8.786, 15.401], [4.014, 2.151, 15.92], [8.644, 6.958, 20.121], [6.955, 3.1, 15.976], [5.555, 3.832, 13.659], [-0.295, 10.302, 16.567], [4.951, 0.705, 15.66], [4.075, 8.039, 14.417], [3.577, 9.276, 18.918], [8.707, 0.19, 19.444], [0.88, 3.026, 15.856], [6.096, 1.026, 14.413], [5.27, 4.962, 16.89], [2.709, 7.608, 15.384], [3.377, 6.647, 18.498], [6.887, 4.674, 17.031]]}, "run_times": ["melt and quench of 2 cells with the learned potential PET-MAD, 64 runs (170 atoms): 2,165 to 5,495 s each on 4 vCPUs (AMD EPYC, Intel Xeon).", "r²SCAN relaxation, 128 runs (170 atoms): 115 to 897 s each on 16 vCPUs (AMD EPYC, Intel Xeon).", "HSE06 single point, 4 runs (170 atoms): 672 to 1,406 s each on 16 vCPUs (AMD EPYC, Intel Xeon)."]}